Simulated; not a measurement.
{"formula": "Ba(BrO3)2", "space_group": "C2/c", "property": "spin–orbit splittings at the band edges", "method": {"name": "r²SCAN with spin–orbit coupling", "program": "dft", "known_error": "In our tests on 11 semiconductors with no atom heavier than tellurium, r²SCAN's split-off energies were typically 5% under the measured ones (in Carrier and Wei, arXiv:cond-mat/0403409), while its gaps are usually too narrow, and its spin splittings have had only one test against measurement (Sakano et al., arXiv:1205.3005)."}, "notes": ["The bands, and so the gap, were made self-consistent with spin–orbit coupling, with no atom moved.", "The crystal has an inversion, which with time reversal keeps every level twofold, so no band's spins are split.", "Coordinates of k are in the reciprocal axes of the conventional cell.", "The remaining notes are on the crystal's structure and ground state.", "The gap in r²SCAN is typically 20 to 30% too narrow, by our tests."], "values": {"r²SCAN_gap_without_the_coupling_eV": 4.88, "r²SCAN_gap_with_the_coupling_eV": 4.87, "valence_top_at": "near k = (0.33, 0, 0.04)", "conduction_bottom_at": "near k = (0.67, 0, −0.06)", "valence_spin_splitting_meV": 0, "valence_spin_splitting_coefficient_α_eV_Å": 0, "conduction_spin_splitting_meV": 0, "conduction_spin_splitting_coefficient_α_eV_Å": 0}, "structure": {"cell": {"a": 12.352, "b": 7.994, "c": 8.582, "beta": 129.47}, "sites": [["Ba", "4e", 0, 0.1473, 0.25], ["Br", "8f", 0.1908, 0.4864, 0.6863], ["O", "8f", 0.0975, 0.3397, 0.087], ["O", "8f", 0.1435, 0.052, 0.6505], ["O", "8f", 0.1894, 0.4055, 0.5059]], "relaxed_in": "r²SCAN", "starting_structure": "a measured one from the Crystallography Open Database"}, "ground_state": {"method": "r²SCAN", "program": "dft", "energy_above_hull_meV_per_atom": 119, "magnetic_order": "none"}, "notes_on_the_results": {"notes": ["Without the coupling, neither edge is a threefold level that lies clear of the other bands, so no split-off energy is given."]}, "run_times": {"this_property": ["r²SCAN+SOC single point with band energies (18 atoms, 3×3×3 k-mesh, with a search for the band edges over many further k-points): 18 s on 16 vCPUs (AMD EPYC)."]}}